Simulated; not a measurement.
{"material": "ScNi₂Ga on β-Ga₂O₃(100)", "family": "contacts to zinc oxide and gallium oxide", "design": {"semiconductor": "beta-Ga2O3", "face": "(100)", "contact": "ScNi2Ga"}, "name": "ScNi₂Ga on β-Ga₂O₃(100)", "semiconductor": "beta-Ga2O3", "semiconductor_face": "(100)", "contact": "ScNi2Ga", "contact_structure": "relaxed from COD 1523490", "contact_space_group": "Fm-3m", "spin": "none, so any magnetic order is left out", "terminating_element": null, "segregated_element": null, "method": "Periodic cells of alternating semiconductor and contact, each with two interfaces and its own orientation of the contact, which takes the strain. The learned potential PET-MAD chose each cell's endings and arrangement. The DFT code then relaxed all but the semiconductor's middle in r²SCAN (PAW, 480 eV). A barrier joins r²SCAN's Fermi level to the bulk's HSE06 band edges through the electrostatic potential in that middle. It and the interface energy are means of the cell's two interfaces. The interface energy is against the bulk semiconductor and the strained contact, whose strain energy is the learned potential's, at the chemical potentials given, and against the pure element for any added atoms. A relaxation has settled once its forces are under 0.12 eV/Å and the next step promises under 0.03 eV, or once they are under 0.35 eV/Å and two steps have gained under 0.03 eV.", "check_against_measurements": {"summary": "This method failed its comparison with measurements on such contacts. Against published electron barriers of 28 contacts on ZnO and β-Ga₂O₃, it was 0.57 eV off (root mean square), and 0.28 eV too low on average. The difference between two contacts was 0.75 eV off, which is worse than the 0.25 eV of predicting none, as it makes barriers vary with the metal far more than measured ones do. Compounds and interface energies are unchecked. That comparison came before the search was made to favour stoichiometric faces, and a rerun of most of its cases was still worse than predicting none. The calculated gaps of ZnO and β-Ga₂O₃ are only 2.50 and 4.19 eV, against a measured 3.35 (as quoted in Allen's thesis, University of Canterbury, 2008) and 4.88 (as quoted by Mock et al., Physical Review B 96, 245205, 2017), so hole barriers are probably too low. So these values are this method's, and aren't known to be a real contact's.", "properties": {}}, "notes": ["every interface is clean and at 0 K; the search lets the outer 3 to 4 Å of each crystal mix, which for a reactive metal can take up most or all of the contact, as that may be only 11 Å thick", "the search is short and can miss the lowest arrangement, and the barriers have no image lowering or band bending", "the k-mesh is shifted to leave out the zone's centre, so states at a band's very edge aren't sampled; a negative barrier means that the Fermi level lies in the band, and its size is rough"], "caution": "Some of these results are doubtful; see the notes after them.", "electron_barrier_eV": -0.01, "hole_barrier_eV": 4.2, "hse06_band_gap_eV": 4.19, "interface_energy_J_per_m2": -3.38, "values_are": "means over the cells", "cells_without_a_result": 0, "barrier_standard_error_eV": 0.27, "barrier_standard_error_is": "from the 0.27 eV by which such a contact's cells usually scatter", "chemical_potentials_against_the_elements_eV": {"Ga": -0.76, "O": -2.97, "Sc": -0.76, "Ni": -0.38}, "cells": [{"contact_face": "(100)", "contact_strains_percent": [1.5, -3.0], "area_angstrom2": 35.3, "formula": "Ga45Ni16O56Sc14", "electron_barrier_eV": -0.01, "hole_barrier_eV": 4.2, "interface_energy_J_per_m2": -3.38, "rough_electron_barriers_at_the_semiconductors_upper_and_lower_faces_from_the_field_in_its_middle_eV": [-0.22, 0.19], "k_mesh": [6, 4, 1], "largest_force_eV_per_angstrom": 0.081, "relaxation_settled": true, "thickest_mixed_layer_angstrom": 3.7, "contact_atoms": 39, "contact_atoms_over_3.6_angstrom_from_the_semiconductors": 15, "structure_from_the_learned_potential": {"lattice_angstrom": [[0.0, 5.808, 0.0], [-6.077, 0.0, 0.0], [-1.895, 0.483, 43.646]], "species": ["Ga", "Ga", "Sc", "Sc", "Ni", "Ni", "Ni", "Ni", "Ga", "Ga", "Ga", "Sc", "Ga", "O", "Sc", "O", "Sc", "Sc", "O", "O", "O", "O", "O", "O", "Ga", "Ga", "Ga", "Ga", "O", "O", "O", "O", "Ga", "Ga", "Ga", "Ga", "O", "O", "O", "O", "O", "O", "O", "O", "Ga", "Ga", "Ga", "Ga", "O", "O", "O", "O", "Ga", "Ga", "Ga", "Ga", "O", "O", "O", "O", "O", "O", "O", "O", "Ga", "Ga", "Ga", "Ga", "O", "O", "O", "O", "Ga", "Ga", "Ga", "Ga", "O", "O", "O", "O", "O", "O", "O", "O", "Ga", "Ga", "Ga", "Ga", "O", "O", "O", "O", "Ga", "Ga", "Ga", "Ga", "O", "O", "O", "O", "O", "O", "O", "O", "Sc", "Sc", "Sc", "Sc", "Ni", "Ga", "Ga", "Ga", "Ni", "Ni", "Ni", "Sc", "Sc", "Ga", "Ga", "Ni", "Ni", "Ni", "Ni", "Sc", "Ga", "Sc", "Ga", "Ni", "Ni", "Ni", "Ni"], "cartesian_positions_angstrom": [[-5.218, 3.709, -19.364], [-2.17, 0.837, -19.319], [-2.199, 3.745, -19.374], [-5.195, 0.794, -19.358], [-0.649, 2.284, -17.893], [-3.655, 2.221, -17.808], [-0.775, 5.228, -17.802], [-3.551, 5.283, -17.707], [-5.102, 3.865, -16.615], [-5.262, 0.804, -16.492], [-2.176, 3.669, -16.462], [-2.392, 0.676, -15.762], [-0.412, 2.5, -15.151], [-3.057, 5.774, -13.8], [-4.545, 4.271, -13.689], [-5.92, 5.643, -13.252], [-1.501, 4.425, -13.132], [-4.593, 1.348, -13.106], [-3.142, 3.0, -12.95], [-5.988, 2.94, -12.921], [-1.536, 4.339, -11.066], [-4.537, 1.496, -11.048], [-1.518, 1.69, -10.957], [-4.553, 4.185, -10.986], [-3.037, 2.905, -10.869], [-0.003, 2.906, -10.844], [-1.517, 0.111, -10.01], [-4.556, 5.736, -9.976], [-0.005, 0.046, -9.0], [-3.03, 0.042, -8.998], [-3.043, 2.907, -8.942], [-6.07, 2.909, -8.936], [-1.522, 2.923, -7.873], [-4.552, 2.919, -7.861], [-0.002, 5.741, -7.03], [-3.035, 5.742, -7.03], [-4.556, 4.538, -7.02], [-1.518, 4.531, -7.009], [-4.557, 1.338, -6.904], [-1.517, 1.338, -6.91], [-3.037, 0.151, -5.07], [-0.0, 0.151, -5.07], [-3.038, 2.77, -4.931], [0.0, 2.77, -4.931], [-1.519, 1.561, -4.864], [-4.557, 1.561, -4.864], [-3.038, 4.38, -4.054], [0.0, 4.38, -4.054], [-1.519, 4.423, -3.02], [-4.557, 4.423, -3.02], [-1.519, 1.426, -2.931], [-4.557, 1.426, -2.931], [0.0, 1.469, -1.897], [-3.038, 1.469, -1.897], [-1.519, 4.288, -1.087], [-4.557, 4.288, -1.087], [0.0, 3.079, -1.02], [-3.038, 3.079, -1.02], [0.0, 5.69, -0.913], [-3.038, 5.69, -0.913], [-1.519, 4.504, 0.913], [-4.557, 4.504, 0.913], [-1.519, 1.308, 1.02], [-4.557, 1.308, 1.02], [0.0, 0.099, 1.087], [-3.038, 0.099, 1.087], [-1.519, 2.918, 1.897], [-4.557, 2.918, 1.897], [0.0, 2.961, 2.931], [-3.038, 2.961, 2.931], [0.0, 5.772, 3.02], [-3.038, 5.772, 3.02], [-4.557, 0.006, 4.054], [-1.519, 0.006, 4.054], [0.0, 2.826, 4.864], [-3.038, 2.826, 4.864], [-4.557, 1.616, 4.931], [-1.519, 1.616, 4.931], [-4.558, 4.236, 5.086], [-1.518, 4.236, 5.087], [-3.039, 3.044, 6.916], [0.002, 3.044, 6.92], [-3.04, 5.643, 7.043], [-6.076, 5.64, 7.046], [-1.521, 4.44, 7.045], [-4.557, 4.439, 7.046], [-3.04, 1.46, 7.856], [-6.073, 1.457, 7.858], [-1.519, 1.48, 8.929], [-4.557, 1.481, 8.938], [-1.523, 4.325, 9.035], [-4.554, 4.324, 9.038], [-0.001, 4.341, 10.033], [-3.037, 4.37, 10.052], [-1.532, 1.462, 10.809], [-4.546, 1.462, 10.827], [-0.0, 0.132, 11.028], [-3.038, 0.141, 11.056], [-3.036, 2.781, 11.059], [-0.004, 2.77, 11.072], [-4.542, 1.451, 12.887], [-1.532, 1.448, 12.906], [-1.536, 4.361, 13.082], [-4.537, 4.349, 13.142], [-0.028, 5.775, 13.216], [-3.018, 2.923, 13.322], [-0.004, 2.899, 13.336], [-3.029, 5.815, 13.418], [-1.27, 1.559, 15.315], [-4.736, 4.435, 15.537], [-5.069, 1.103, 15.626], [-1.396, 4.162, 15.834], [-3.293, 2.6, 16.06], [-3.003, 0.091, 16.209], [-5.711, 2.902, 16.946], [-1.202, 1.227, 17.962], [-3.993, 4.275, 18.254], [-4.124, 1.345, 18.281], [-0.986, 4.178, 18.496], [-2.504, 5.672, 19.82], [-5.62, 5.704, 19.79], [-5.622, 2.678, 19.707], [-2.535, 2.708, 19.786], [-4.073, 1.294, 21.285], [-1.031, 1.31, 21.278], [-1.034, 4.193, 21.326], [-4.085, 4.19, 21.257], [-2.573, 2.738, 22.83], [-5.577, 2.736, 22.806], [-5.597, 5.658, 22.766], [-2.558, 5.662, 22.799]]}, "structure_relaxed_in_r2scan": {"lattice_angstrom": [[0.0, 5.808, 0.0], [-6.077, 0.0, 0.0], [-1.77, 0.586, 43.749]], "species": ["Ga", "Ga", "Sc", "Sc", "Ni", "Ni", "Ni", "Ni", "Ga", "Ga", "Ga", "Sc", "Ga", "O", "Sc", "O", "Sc", "Sc", "O", "O", "O", "O", "O", "O", "Ga", "Ga", "Ga", "Ga", "O", "O", "O", "O", "Ga", "Ga", "Ga", "Ga", "O", "O", "O", "O", "O", "O", "O", "O", "Ga", "Ga", "Ga", "Ga", "O", "O", "O", "O", "Ga", "Ga", "Ga", "Ga", "O", "O", "O", "O", "O", "O", "O", "O", "Ga", "Ga", "Ga", "Ga", "O", "O", "O", "O", "Ga", "Ga", "Ga", "Ga", "O", "O", "O", "O", "O", "O", "O", "O", "Ga", "Ga", "Ga", "Ga", "O", "O", "O", "O", "Ga", "Ga", "Ga", "Ga", "O", "O", "O", "O", "O", "O", "O", "O", "Sc", "Sc", "Sc", "Sc", "Ni", "Ga", "Ga", "Ga", "Ni", "Ni", "Ni", "Sc", "Sc", "Ga", "Ga", "Ni", "Ni", "Ni", "Ni", "Sc", "Ga", "Sc", "Ga", "Ni", "Ni", "Ni", "Ni"], "cartesian_positions_angstrom": [[-5.359, 3.602, -19.447], [-2.234, 0.806, -19.311], [-2.344, 3.725, -19.31], [-5.234, 0.688, -19.322], [-0.675, 2.289, -17.889], [-3.719, 2.154, -17.739], [-0.87, 5.193, -17.757], [-3.373, 5.507, -17.511], [-5.041, 3.976, -16.841], [-5.309, 0.712, -16.433], [-2.316, 3.654, -16.384], [-2.333, 0.753, -15.624], [-0.281, 2.64, -15.367], [-3.047, 5.785, -13.748], [-4.498, 4.241, -13.873], [-5.889, 5.59, -13.296], [-1.462, 4.357, -13.17], [-4.646, 1.318, -13.106], [-3.143, 3.019, -12.908], [-5.944, 2.959, -12.814], [-1.526, 4.353, -11.047], [-4.523, 1.492, -11.014], [-1.512, 1.711, -10.909], [-4.534, 4.179, -10.857], [-3.034, 2.924, -10.896], [0.015, 2.937, -10.855], [-1.512, 0.115, -10.012], [-4.542, 5.761, -9.945], [-0.006, 0.052, -8.964], [-3.01, 0.053, -8.953], [-3.029, 2.906, -8.913], [-6.069, 2.909, -8.906], [-1.516, 2.926, -7.871], [-4.544, 2.929, -7.872], [0.0, 5.74, -7.03], [-3.026, 5.739, -7.027], [-4.552, 4.536, -6.975], [-1.512, 4.522, -6.953], [-4.554, 1.344, -6.873], [-1.513, 1.341, -6.868], [-3.036, 0.161, -5.032], [0.004, 0.161, -5.032], [-3.038, 2.77, -4.931], [0.0, 2.77, -4.931], [-1.519, 1.561, -4.864], [-4.557, 1.561, -4.864], [-3.038, 4.38, -4.054], [0.0, 4.38, -4.054], [-1.519, 4.423, -3.02], [-4.557, 4.423, -3.02], [-1.519, 1.426, -2.931], [-4.557, 1.426, -2.931], [0.0, 1.469, -1.897], [-3.038, 1.469, -1.897], [-1.519, 4.288, -1.087], [-4.557, 4.288, -1.087], [0.0, 3.079, -1.02], [-3.038, 3.079, -1.02], [0.0, 5.69, -0.913], [-3.038, 5.69, -0.913], [-1.519, 4.504, 0.913], [-4.557, 4.504, 0.913], [-1.519, 1.308, 1.02], [-4.557, 1.308, 1.02], [0.0, 0.099, 1.087], [-3.038, 0.099, 1.087], [-1.519, 2.918, 1.897], [-4.557, 2.918, 1.897], [0.0, 2.961, 2.931], [-3.038, 2.961, 2.931], [0.0, 5.772, 3.02], [-3.038, 5.772, 3.02], [-4.557, 0.006, 4.054], [-1.519, 0.006, 4.054], [0.0, 2.826, 4.864], [-3.038, 2.826, 4.864], [-4.557, 1.616, 4.931], [-1.519, 1.616, 4.931], [-4.556, 4.227, 5.046], [-1.52, 4.227, 5.047], [-3.038, 3.042, 6.879], [0.002, 3.041, 6.876], [-3.038, 5.653, 6.979], [-6.074, 5.652, 6.97], [-1.518, 4.445, 7.048], [-4.556, 4.444, 7.048], [-3.038, 1.454, 7.857], [-6.072, 1.451, 7.847], [-1.513, 1.476, 8.888], [-4.559, 1.476, 8.896], [-1.515, 4.328, 8.99], [-4.557, 4.328, 8.99], [0.003, 4.333, 10.032], [-3.036, 4.36, 10.029], [-1.517, 1.449, 10.811], [-4.551, 1.45, 10.828], [0.002, 0.129, 10.974], [-3.031, 0.148, 10.965], [-3.031, 2.76, 10.97], [-0.001, 2.754, 11.009], [-4.536, 1.442, 12.824], [-1.534, 1.442, 12.822], [-1.548, 4.35, 13.018], [-4.51, 4.346, 12.968], [-0.016, 5.757, 13.258], [-3.021, 2.926, 13.267], [0.007, 2.902, 13.395], [-3.031, 5.802, 13.404], [-1.263, 1.533, 15.263], [-4.785, 4.421, 15.496], [-5.069, 1.099, 15.653], [-1.347, 4.19, 15.838], [-3.271, 2.646, 15.973], [-3.024, 0.067, 16.147], [-5.69, 2.892, 16.974], [-1.27, 1.226, 17.86], [-4.015, 4.3, 18.271], [-4.129, 1.361, 18.243], [-1.008, 4.193, 18.435], [-2.454, 5.69, 19.824], [-5.741, 5.788, 19.772], [-5.741, 2.594, 19.667], [-2.514, 2.709, 19.814], [-4.101, 1.306, 21.284], [-1.046, 1.329, 21.386], [-1.033, 4.189, 21.342], [-4.077, 4.211, 21.27], [-2.601, 2.723, 22.92], [-5.511, 2.8, 22.884], [-5.604, 5.608, 22.771], [-2.549, 5.718, 22.872]]}}], "notes_on_the_results": {"known_limit": "This design's search didn't favour stoichiometric faces.", "notes": ["in cell 1 one or more of the contact's atoms have at least four O neighbours, as in their oxide, which the mixed layer's thickness can miss; the barrier is that of this reacted interface", "the chemical potentials given are in the middle of the range that the two crystals allow; the search could add or remove atoms at those, as if from a reservoir, and the interface energy includes what that gained; had the two crystals been their only source, with pure elements left over, the same cells would give about −1.3 J/m², or less if those elements reacted in turn", "at electron barriers under 0.31 eV the Fermi level is inside r²SCAN's own conduction band, whose electrons may hold the barrier up", "in its cell the two crystals have mixed, so the interface isn't abrupt: the barrier there is that of the mixed layer found, and not of the contact's own crystal and face, and the interface energy includes the heat of that reaction, as far as this thin cell and short search let it go", "the valence edge is the highest level on the k-mesh, without spin–orbit coupling, so the gap and the hole barrier may be a little over this method's converged values"]}, "run_times": ["structure search with the learned potential PET-MAD (131 atoms): 755 s on 16 vCPUs (AMD EPYC).", "r²SCAN relaxation (131 atoms): 126 s on 16 vCPUs (AMD EPYC).", "r²SCAN single point (131 atoms): 535 s on 16 vCPUs (AMD EPYC)."]}